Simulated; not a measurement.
{"formula": "Sr3Cu2Sc2O5S2", "space_group": "I4/mmm", "property": "relaxed structure and ground state", "method": {"name": "r²SCAN", "program": "dft", "in_general": "The crystal is relaxed with density functional theory in a plane-wave PAW code, using r²SCAN, a meta-GGA functional, with spin. DFT starts from a learned potential's guess (PET-MAD or PET-OMat) where that lies near the starting structure, and from the starting structure too where the guess goes far. A few collinear magnetic orders are tried wherever a moment survives, and the relaxation keeps the starting symmetry unless such an order lowers it. All this is at 0 K, for perfectly ordered crystals, without zero-point energy, spin–orbit coupling, a Hubbard U or long-range dispersion forces."}, "values": {"volume_Å3_per_atom": 15.33, "density_g_per_cm3": 4.83, "formation_energy_eV_per_atom": -2.653, "cohesive_energy_eV_per_atom": 5.61, "band_gap_eV": 2.26, "least_direct_gap_eV": 2.26, "magnetic_order": "none"}, "structure": {"cell": {"a": 4.068, "c": 25.936}, "sites": [["Sr", "2a", 0, 0, 0], ["Sr", "4e", 0, 0, 0.1445], ["Cu", "4d", 0, 0.5, 0.25], ["Sc", "4e", 0, 0, 0.4237], ["O", "2b", 0, 0, 0.5], ["O", "8g", 0, 0.5, 0.0864], ["S", "4e", 0, 0, 0.3009]], "relaxed_in": "r²SCAN", "starting_structure": "a measured one from the Crystallography Open Database", "before_relaxation": {"space_group": "I4/mmm", "cell": {"a": 4.076, "c": 25.985}, "sites": [["Sr", "2a", 0, 0, 0], ["Sr", "4e", 0, 0, 0.1431], ["Cu", "4d", 0, 0.5, 0.25], ["Sc", "4e", 0, 0, 0.427], ["O", "2b", 0, 0, 0.5], ["O", "8g", 0, 0.5, 0.087], ["S", "4e", 0, 0, 0.305]]}}, "measured": ["Measured at an unlisted temperature: a = 4.076 Å and c = 25.985 Å (Otzschi et al., Journal of Low Temperature Physics 117, 729, 1999; COD 1521707). The relaxed volume is 0.6% smaller. In the measured cell, the relaxed fractional coordinates put every atom within 0.11 Å of its measured place."], "notes_on_the_results": {"notes": ["Relaxed Sr₃Cu₂Sc₂O₅S₂: space group I4/mmm, 14 atoms in the primitive cell, 15.33 Å³ per atom, 4.83 g/cm³", "Neighbours: Sr1 has 12 O (4 at 2.88 and 8 at 3.03 Å) [SrO₁₂ cuboctahedron]. Sr2 has 4 O at 2.53 Å and 4 S at 3.21 Å. Cu has 4 S at 2.42 Å and 4 Cu at 2.88 Å [CuS₄ tetrahedron, angles 107 to 114°]. Sc has 5 O (1 at 1.98 and 4 at 2.05 Å) and 1 S at 3.19 Å [ScO₅ square pyramid]. O1 has 2 Sc at 1.98 Å (180° apart) and 4 Sr at 2.88 Å. O2 has 2 Sc at 2.05 Å (165° apart) and 4 Sr (2 at 2.53 and 2 at 3.03 Å). S has 4 Cu at 2.42 Å, 1 Sc at 3.19 Å and 4 Sr at 3.21 Å. The shortest Sr–Sc distance is 3.38 Å, Sr–Cu 3.41 Å, Sr–Sr 3.75 Å and Sc–Sc 3.96 Å.", "Formation energy: −2.653 eV per atom, from fcc Sr (space group Fm-3m, ferromagnetic in r²SCAN, unlike the real metal; the moments lower it by about 8 meV per atom), fcc Cu (space group Fm-3m), hcp Sc (space group P6_3/mmc, ferromagnetic in r²SCAN, unlike the real metal; the moments lower it by about 40 meV per atom), O₂ molecules and orthorhombic S₈ (space group Fddd).", "Magnetism: no moments survive from a start with parallel spins.", "Band gap (r²SCAN): 2.26 eV, direct, at Γ."]}, "run_times": {"this_calculation": ["r²SCAN single point, 2 runs (14 atoms): 7 s (49 k-points, spin-polarised) and 14 s (243 k-points) on 4 vCPUs.", "r²SCAN relaxation (14 atoms, 49 k-points, 6 steps): 8 s on 4 vCPUs (AMD EPYC).", "r²SCAN single point with band energies, 2 runs (14 atoms, 49 k-points): 8 s (bands at 3 k-points) and 15 s (bands at 44 k-points) on 4 vCPUs (Intel Xeon).", "Together these used 3.5 vCPU-minutes."]}}